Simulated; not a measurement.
{"formula": "FeNiP6", "space_group": "C2/m", "property": "band gap", "method": {"name": "HSE06, without phonons or spin–orbit coupling", "program": "dft", "known_error": "In our tests HSE06 closed several narrow gaps, of up to 0.3 eV, and an optical one of 0.75 eV. A zero can also be false where the real crystal has a lower symmetry."}, "values": {"band_gap_eV": 0.0}, "structure": {"cell": {"a": 10.913, "b": 7.736, "c": 7.725, "beta": 134.89}, "sites": [["Fe", "4e", 0.25, 0.25, 0], ["Ni", "4f", 0.25, 0.25, 0.5], ["P", "4i", 0.1471, 0, 0.5032], ["P", "4i", 0.1559, 0, 0.8025], ["P", "8j", 0.0056, 0.3549, 0.6568], ["P", "8j", 0.1449, 0.1512, 0.1397]], "relaxed_in": "r²SCAN", "starting_structure": "a calculated one from the Materials Project"}, "ground_state": {"method": "r²SCAN", "program": "dft", "energy_above_hull_meV_per_atom": 0, "band_gap_eV": 0.0, "magnetic_order": "none"}, "notes_on_the_results": {"notes": ["The valence and conduction bands overlap, by at least 0.09 eV."]}, "run_times": {"this_property": ["HSE06 single point with band energies (16 atoms, 4×4×4 k-mesh, bands at 4 k-points): 31 s on 16 vCPUs (AMD EPYC)."]}}